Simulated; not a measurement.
{"formula": "YFe2", "space_group": "Fd-3m", "property": "relaxed structure and ground state", "method": {"name": "vdW-DF2", "program": "VASP 6.6.1", "in_general": "The crystal is relaxed with density functional theory in VASP, a plane-wave PAW code, using vdW-DF2, a nonlocal van der Waals functional, with spin. DFT starts from a learned potential's guess (PET-MAD or PET-OMat) where that lies near the starting structure, and from the starting structure too where the guess goes far. A few collinear magnetic orders are tried wherever a moment survives, and the relaxation keeps the starting symmetry unless such an order lowers it. All this is at 0 K, for perfectly ordered crystals, without zero-point energy, spin–orbit coupling or a Hubbard U. VASP gives the energies, forces and stresses, and our own optimiser moves the atoms and the cell, with the stress corrected for the finite cutoff.", "caveats": ["This functional's exchange is a GGA's, which makes a magnetic insulator's gap far too narrow, or closes it. In our test rev-vdW-DF2 gave NiCl₂ 1.0 eV, where HSE06 gave 4.2."]}, "notes": ["This functional's exchange is a GGA's, which makes a magnetic insulator's gap far too narrow, or closes it. In our test rev-vdW-DF2 gave NiCl₂ 1.0 eV, where HSE06 gave 4.2."], "structure": {"origin_choice": 2, "cell": {"a": 7.42}, "sites": [["Y", "8a", 0.125, 0.125, 0.125], ["Fe", "16d", 0.5, 0.5, 0.5]], "relaxed_in": "vdW-DF2", "starting_structure": "a calculated one from the Materials Project", "before_relaxation": {"space_group": "Fd-3m", "origin_choice": 2, "cell": {"a": 7.349}, "sites": [["Y", "8a", 0.125, 0.125, 0.125], ["Fe", "16d", 0.5, 0.5, 0.5]]}}, "values": {"volume_Å3_per_atom": 17.02, "density_g_per_cm3": 6.52, "formation_energy_eV_per_atom": -0.134, "band_gap_eV": 0.0, "magnetic_order": "ferromagnetic", "net_spin_moment_μB_per_formula_unit": 3.26, "largest_atomic_spin_moment_μB": 2.02}, "notes_on_the_results": {"notes": ["Relaxed YFe₂: space group Fd-3m, 6 atoms in the primitive cell, 17.02 Å³ per atom, 6.52 g/cm³", "Neighbours: Y has 12 Fe at 3.08 Å and 4 Y at 3.21 Å. Fe has 6 Fe at 2.62 Å and 6 Y at 3.08 Å [icosahedron].", "Formation energy: −0.134 eV per atom, from hcp Y (space group P6_3/mmc) and ferromagnetic bcc Fe (space group Im-3m).", "Magnetism: ferromagnetic, with a net moment of 3.26 μB per formula unit (μ₀M = 0.744 T). The moments within atomic spheres, whose radii are about 0.4 of each atom's shortest bond and so grow with it, are Y −0.34, Fe 2.02 μB. The opposed moments on Y are too small to count in the order's name, and over 0.5 μB they would make it ferrimagnetic.", "This is the lowest state found from 12 collinear starts. On the structure relaxed from parallel spins, rougher runs with fewer k-points give the states these energies in meV per Fe, by the share of Fe–Fe pairs that are opposed: parallel, 0; 1/4 at 2.62 Å and half at 4.54 Å, +85; 1/3 at 2.62 Å and 2/3 at 4.54 Å, +105; 2/3 at 2.62 Å and 2/3 at 4.54 Å (1.5 μB on Fe), +173. With each relaxed and with the full k-points, the best other state lies 76 meV per Fe higher. The list leaves out further states, from +193 up.", "Band gap (vdW-DF2): none, so it is a metal. The density of states at the Fermi level, averaged over about 0.1 eV, is 1.26 per eV per atom. Its spin polarisation is 2%, in favour of the minority spin."]}, "run_times": {"this_calculation": ["VASP, vdW-DF2 single point, 15 runs: from 60 s (6 atoms, 6×6×6 k-mesh, light settings) to 59 min (12 atoms, 108 k-points, spin-polarised, light settings) on 16 vCPUs, summing to 1.9 h.", "The learned potential PET-OMat, finite-difference Hessian to precondition DFT's relaxation, 4 runs: from 9 s to 13 s (both of those: 12 atoms) on 4 vCPUs (AMD EPYC), summing to 45 s.", "VASP, vdW-DF2 relaxation, 4 runs (spin-polarised): from 5.1 min (6 atoms, 6×6×6 k-mesh, 3 steps) to 69 min (12 atoms, 108 k-points, 6 steps) on 16 vCPUs, summing to 2.7 h.", "VASP, vdW-DF2 single point with band energies (6 atoms, 432 k-points, bands at 45 k-points, spin-polarised): 4.4 min on 16 vCPUs (AMD EPYC).", "Together these used 74 vCPU-hours."]}}